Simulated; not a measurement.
{"material": "Al0.75Sc0.25N with Si on 12.5% of the cation sites and compensating vacancies on 4.17% of the cation sites, stress-free", "series": ["Wurtzites with 6 Si on cation sites and 2 cation vacancies, in a cell of 48 formula units, stress-free: the host changes", "Al0.75Sc0.25N with 6 X on cation sites and 2 cation vacancies, in a cell of 48 formula units, stress-free: the element X changes", "Al0.75Sc0.25N with 3n Si on cation sites and n cation vacancies, in a cell of 48 formula units, stress-free: the number n changes"], "method": "Plane-wave PAW DFT in our DFT code, with static nuclei, in a neutral periodic cell of 48 formula units, Al28Sc12Si6N48. Structures were searched with the learned potential PET-MAD, which also proposed the steps, and relaxed on r²SCAN+rVV10's forces at the k-point (¼, ¼, ¼). Values in r²SCAN, PBEsol and LDA are each relaxed again in that functional, on its own lattice, and HSE06's are single points on the r²SCAN+rVV10 structures. Energies, gaps and charges are taken on four k-points that include Γ, after a search for lower electronic states, which also tries spin in the main method, and in the others if the gap is narrow. A gap is between the last filled and the first empty level there, a defect's included. The smooth cutoff is centred at 570 eV, or 510 eV in HSE06. The cell's size and c/a are free, and it keeps its hexagonal or cubic shape. The cations are in one fixed quasi-random arrangement. Coordinations are Hoppe's effective ones, with their weighted bond lengths. PET-MAD tried each compensating vacancy or guest anion on each site in turn, separately in each stress-free phase. The layered structure is the wurtzite's own cell, relaxed with each column's mean buckling held at zero, so it needn't be a minimum. Rock salt and zinc blende have a quasi-random arrangement of their own. Two cells' levels are lined up by the mean electrostatic potential at their N atoms. There is no vibrational, surface or interface energy.", "known_errors": ["The checks against measurements give mean differences, for r²SCAN+rVV10 unless another method is named. Our marks were set beforehand. A value's is in brackets, and changes between compositions or stresses have to be within 50% of their size, with 80% going the right way.", "The lattice constant a, against AlScN and GaScN films: 0.8% off on 13 values (mark 1%); the changes are 31% off; 9 of 9 go the right way. This met our marks.", "The ratio c/a, against AlScN, AlBN, GaScN and ZnMgO films: 0.9% off on 20 values (mark 1.5%); the changes are 33% off; 12 of 12 go the right way. This met our marks.", "The HSE06 gap, against AlScN, AlBN, AlYN and ZnMgO films: 12% off on 13 values (mark 10%); the changes are 39% off; 7 of 8 go the right way. This missed our marks.", "The dopant's share past which rock salt is lower than wurtzite, against where it first appears in films: 33% off on 4 values (mark 25%). This missed our marks. It's 49% against 35 to 40% in AlScN, 37% against 58% in ZnMgO, and 19% against 30% in AlCrN.", "Other dopants weren't checked, nor the effects of vacancies or strain.", "VASP's r²SCAN+rVV10 differs by 1% on 7 energies (of 339 meV per formula unit on average).", "In undoped crystals, on 33 energies (of 350 meV per formula unit on average), the differences from the RPA are 3% for r²SCAN+rVV10, 5% for r²SCAN, 9% for PBEsol, 6% for LDA and 4% for HSE06.", "A doped cell's stress-free phases are searched twice, the second time harder. So a lower form may remain.", "Another quasi-random arrangement of the dopants changed 36 energies between phases by 5% on average, and 27 meV per formula unit at most."], "energy_over_the_wurtzite_phase_meV_per_formula_unit": {"layered hexagonal (held flat)": {"r²SCAN+rVV10": 163.9, "r²SCAN": 173.3, "PBEsol": 124.0, "LDA": 118.4, "HSE06": 161.2, "methods_agree_on_the_sign": "yes"}, "rock salt": {"r²SCAN+rVV10": 197.6, "r²SCAN": 240.5, "PBEsol": 114.0, "LDA": 92.7, "HSE06": 204.3, "methods_agree_on_the_sign": "yes"}, "zinc blende": {"r²SCAN+rVV10": 85.9, "r²SCAN": 84.2, "PBEsol": 81.6, "LDA": 85.1, "HSE06": 89.7, "methods_agree_on_the_sign": "yes"}}, "lowest_of_these": {"r²SCAN+rVV10": "wurtzite", "r²SCAN": "wurtzite", "PBEsol": "wurtzite", "LDA": "wurtzite", "HSE06": "wurtzite"}, "changes": {"from": "AlN with Sc on 25% of the cation sites, stress-free", "the layered hexagonal (held flat) phase's energy over the wurtzite phase's, in meV per formula unit": {"r²SCAN+rVV10": 52.3, "r²SCAN": 51.0, "PBEsol": 49.2, "LDA": 52.0, "HSE06": 51.5, "methods_agree_on_the_sign": "yes"}, "the rock salt phase's energy over the wurtzite phase's, in meV per formula unit": {"r²SCAN+rVV10": 39.9, "r²SCAN": 38.1, "PBEsol": 39.5, "LDA": 39.3, "HSE06": 44.0, "methods_agree_on_the_sign": "yes"}, "the zinc blende phase's energy over the wurtzite phase's, in meV per formula unit": {"r²SCAN+rVV10": -13.9, "r²SCAN": -14.7, "PBEsol": -11.8, "LDA": -11.4, "HSE06": -14.0, "methods_agree_on_the_sign": "yes"}, "the wurtzite phase's gap, in eV": {"r²SCAN+rVV10": -1.05, "r²SCAN": -1.07, "PBEsol": -0.96, "LDA": -0.97, "HSE06": -1.07, "methods_agree_on_the_sign": "yes"}, "the wurtzite phase's last filled and first empty levels, in eV": {"HSE06": [1.21, 0.14]}}, "phases": {"wurtzite": {"search": "PET-MAD relaxed 171 starts, of which 161 kept this phase, and r²SCAN+rVV10 refined 15.", "r²SCAN+rVV10": {"a_A": 3.223, "c_A": 4.915, "c_over_a": 1.525, "mean_u": 0.4006, "least_and_most_buckling_of_a_column_A": [0.02, 0.68], "volume_per_cation_site_A3": 22.1, "by_element": {"Al": {"coordination": 3.9, "bond_A": 1.893, "bader_charge_e": 2.5}, "Si": {"coordination": 3.9, "bond_A": 1.764, "bader_charge_e": 3.14}, "Sc": {"coordination": 4.1, "bond_A": 2.087, "bader_charge_e": 1.89}, "N": {"coordination": 3.4, "bond_A": 1.892, "bader_charge_e": -2.32}}}, "r²SCAN": {"a_A": 3.227, "c_A": 4.928}, "PBEsol": {"a_A": 3.229, "c_A": 4.906}, "LDA": {"a_A": 3.205, "c_A": 4.861}, "gap_eV": {"r²SCAN+rVV10": 2.88, "r²SCAN": 2.9, "PBEsol": 2.47, "LDA": 2.43, "HSE06": 3.74}, "lowest_sites_found": [{"what": "cation vacancy", "bonded_sites": ["N", "N", "N", "N"], "nearest_dopant_A": 3.2, "nearest_vacancy_A": 5.9}, {"what": "cation vacancy", "bonded_sites": ["N", "N", "N", "N"], "nearest_dopant_A": 3.1, "nearest_vacancy_A": 5.9}]}, "layered hexagonal (held flat)": {"r²SCAN+rVV10": {"a_A": 3.377, "c_A": 4.256, "c_over_a": 1.26, "mean_u": 0.5, "least_and_most_buckling_of_a_column_A": [0.0, 0.0], "volume_per_cation_site_A3": 21.02, "by_element": {"Al": {"coordination": 4.4, "bond_A": 1.953, "bader_charge_e": 2.51}, "Si": {"coordination": 3.8, "bond_A": 1.791, "bader_charge_e": 3.13}, "Sc": {"coordination": 4.8, "bond_A": 2.099, "bader_charge_e": 1.89}, "N": {"coordination": 4.0, "bond_A": 1.947, "bader_charge_e": -2.33}}}, "r²SCAN": {"a_A": 3.381, "c_A": 4.265}, "PBEsol": {"a_A": 3.387, "c_A": 4.24}, "LDA": {"a_A": 3.361, "c_A": 4.199}, "gap_eV": {"r²SCAN+rVV10": 2.47, "r²SCAN": 2.5, "PBEsol": 2.03, "LDA": 1.96, "HSE06": 3.37}, "last_filled_and_first_empty_levels'_shifts_from_the_wurtzite_phase_eV": {"HSE06": [0.38, 0.01]}}, "rock salt": {"search": "PET-MAD relaxed 171 starts, of which 171 kept this phase, and r²SCAN+rVV10 refined 8.", "r²SCAN+rVV10": {"a_A": 4.158, "volume_per_cation_site_A3": 17.97, "by_element": {"Al": {"coordination": 5.7, "bond_A": 2.04, "bader_charge_e": 2.53}, "Sc": {"coordination": 5.8, "bond_A": 2.155, "bader_charge_e": 1.9}, "Si": {"coordination": 5.2, "bond_A": 1.902, "bader_charge_e": 3.1}, "N": {"coordination": 5.3, "bond_A": 2.039, "bader_charge_e": -2.34}}}, "r²SCAN": {"a_A": 4.164}, "PBEsol": {"a_A": 4.159}, "LDA": {"a_A": 4.124}, "gap_eV": {"r²SCAN+rVV10": 1.97, "r²SCAN": 2.0, "PBEsol": 1.48, "LDA": 1.42, "HSE06": 2.82}, "last_filled_and_first_empty_levels'_shifts_from_the_wurtzite_phase_eV": {"HSE06": [-0.03, -0.95]}, "lowest_sites_found": [{"what": "cation vacancy", "bonded_sites": ["N", "N", "N", "N", "N", "N"], "nearest_dopant_A": 2.9, "nearest_vacancy_A": 2.9}, {"what": "cation vacancy", "bonded_sites": ["N", "N", "N", "N", "N", "N"], "nearest_dopant_A": 2.9, "nearest_vacancy_A": 2.9}]}, "zinc blende": {"search": "PET-MAD relaxed 171 starts, of which 171 kept this phase, and r²SCAN+rVV10 refined 8.", "r²SCAN+rVV10": {"a_A": 4.469, "volume_per_cation_site_A3": 22.32, "by_element": {"Al": {"coordination": 3.9, "bond_A": 1.898, "bader_charge_e": 2.49}, "Sc": {"coordination": 3.9, "bond_A": 2.065, "bader_charge_e": 1.87}, "Si": {"coordination": 3.9, "bond_A": 1.766, "bader_charge_e": 3.14}, "N": {"coordination": 3.5, "bond_A": 1.896, "bader_charge_e": -2.31}}}, "r²SCAN": {"a_A": 4.476}, "PBEsol": {"a_A": 4.474}, "LDA": {"a_A": 4.438}, "gap_eV": {"r²SCAN+rVV10": 2.14, "r²SCAN": 2.17, "PBEsol": 1.75, "LDA": 1.76, "HSE06": 2.82}, "last_filled_and_first_empty_levels'_shifts_from_the_wurtzite_phase_eV": {"HSE06": [-0.02, -0.94]}, "lowest_sites_found": [{"what": "cation vacancy", "bonded_sites": ["N", "N", "N", "N"], "nearest_dopant_A": 3.2, "nearest_vacancy_A": 5.5}, {"what": "cation vacancy", "bonded_sites": ["N", "N", "N", "N"], "nearest_dopant_A": 3.2, "nearest_vacancy_A": 5.5}]}}, "r²SCAN+rVV10_structure_of_the_wurtzite_phase": {"cell_A": [[9.668, 0.0, 0.0], [0.0, 11.164, 0.0], [0.0, 0.0, 9.83]], "fractional_positions": {"Al": "0.9987 0.0038 0.0042; 0.1550 0.2502 0.0001; 0.9976 0.1654 0.2537; 0.1639 0.4107 0.2501; 0.9972 0.0029 0.5049; 0.9902 0.1709 0.7557; 0.0004 0.5021 0.9974; 0.1595 0.9185 0.2612; 0.9906 0.4936 0.5025; 0.1690 0.7540 0.5091; 0.9963 0.6632 0.7486; 0.1641 0.9197 0.7501; 0.3289 0.1772 0.2682; 0.5032 0.4033 0.2751; 0.5060 0.7530 0.0009; 0.5099 0.9181 0.2616; 0.5075 0.7488 0.5075; 0.5071 0.9104 0.7478; 0.8320 0.2471 0.0028; 0.6648 0.1611 0.2660; 0.6768 0.9969 0.5083; 0.8269 0.2519 0.5037; 0.6704 0.1659 0.7503; 0.8412 0.7461 0.0033; 0.8390 0.9175 0.2568; 0.6860 0.5077 0.5064; 0.6810 0.6670 0.7561; 0.8434 0.9167 0.7521", "Si": "0.1434 0.2541 0.5020; 0.1505 0.4116 0.7556; 0.0040 0.6719 0.2560; 0.8360 0.4186 0.7595; 0.6590 0.5022 0.9952; 0.8381 0.7520 0.5053", "Sc": "0.1529 0.7551 0.9913; 0.3350 0.0050 0.0029; 0.4950 0.2682 0.9763; 0.3356 0.9982 0.4838; 0.3265 0.1683 0.7236; 0.5049 0.4148 0.7095; 0.3342 0.6578 0.2153; 0.3260 0.4986 0.4733; 0.3362 0.6531 0.7669; 0.6768 0.9988 0.9953; 0.8354 0.4134 0.2396; 0.6711 0.6647 0.2439", "N": "0.9995 0.0022 0.2000; 0.1577 0.2495 0.1931; 0.9966 0.1700 0.4501; 0.1318 0.3997 0.4396; 0.9991 0.0083 0.6954; 0.1334 0.2664 0.6824; 0.9913 0.1652 0.9458; 0.1292 0.4015 0.9273; 0.0146 0.5218 0.1925; 0.1450 0.7550 0.2080; 0.9914 0.6662 0.4438; 0.1473 0.9114 0.4509; 0.9935 0.4923 0.6986; 0.1534 0.7517 0.7046; 0.9818 0.6545 0.9335; 0.1556 0.9306 0.9406; 0.3336 0.0014 0.2293; 0.5001 0.2439 0.2112; 0.2908 0.1788 0.4610; 0.5235 0.4404 0.4656; 0.3369 0.9810 0.6975; 0.5078 0.2417 0.7333; 0.3115 0.1752 0.9385; 0.5245 0.4418 0.9174; 0.3336 0.4792 0.2508; 0.5103 0.7638 0.1919; 0.3348 0.6856 0.4536; 0.5241 0.9081 0.4520; 0.2940 0.4814 0.6922; 0.5203 0.7429 0.7001; 0.3377 0.6805 0.9748; 0.5067 0.9080 0.9374; 0.6737 0.9957 0.2070; 0.8328 0.2377 0.1934; 0.6943 0.1495 0.4507; 0.8328 0.4159 0.4461; 0.6776 0.9966 0.7040; 0.8316 0.2666 0.7022; 0.6793 0.1720 0.9411; 0.8249 0.4232 0.9464; 0.6519 0.4893 0.1743; 0.8580 0.7507 0.1970; 0.6895 0.6742 0.4562; 0.8414 0.9023 0.4520; 0.7078 0.5092 0.6960; 0.8416 0.7522 0.6849; 0.6761 0.6614 0.9560; 0.8535 0.9028 0.9424"}}, "run_times": ["one phase's search with PET-MAD, and its r²SCAN+rVV10 relaxations in our DFT code, 6 runs (94 atoms): 258 to 1,922 s each on 8 vCPUs (AMD EPYC).", "one route's r²SCAN+rVV10 relaxations and elastic bands in our DFT code, with starts and steps from PET-MAD (94 atoms): 869 s on 8 vCPUs (AMD EPYC).", "r²SCAN+rVV10 single points in our DFT code, with a search for lower electronic states and Bader charges (94 atoms): 1,159 s on 8 vCPUs (Intel Xeon).", "the phases, bands and saddle relaxed again in r²SCAN, in our DFT code, with steps from PET-MAD (94 atoms): 810 s on 8 vCPUs (Intel Xeon).", "r²SCAN single points in our DFT code, with a search for lower electronic states (94 atoms): 423 s on 8 vCPUs (Intel Xeon).", "the phases, bands and saddle relaxed again in PBEsol, in our DFT code, with steps from PET-MAD (94 atoms): 1,316 s on 8 vCPUs (Intel Xeon).", "PBEsol single points in our DFT code, with a search for lower electronic states (94 atoms): 151 s on 8 vCPUs (Intel Xeon).", "the phases, bands and saddle relaxed again in LDA, in our DFT code, with steps from PET-MAD (94 atoms): 627 s on 8 vCPUs (Intel Xeon).", "LDA single points in our DFT code, with a search for lower electronic states (94 atoms): 51 s on 8 vCPUs (AMD EPYC).", "HSE06 single points in our DFT code, with a search for lower electronic states (94 atoms): 720 s on 16 vCPUs (AMD EPYC)."]}